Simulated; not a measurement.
{"property": "binding energies and charge levels of a defect pair", "host": "wurtzite ZnO", "formula": "ZnO", "space_group": "P6_3mc", "defect": "N on a site of O next to an interstitial H", "symbol": "N_O–H_i", "method": "The defects' values and the gaps are calculated by DFT, and not measured. The main ones are the hybrid HSE06's, with PBE0's and r²SCAN's beside them where those were obtained. The program is the DFT code, a plane-wave PAW code, at 420 eV, with one mean-value k-point in each supercell. In every functional the cell is held at r²SCAN's lattice, and the host's sites and the distances between them are r²SCAN's. At each charge r²SCAN relaxed many starts in the small cell (sites, bonds made or broken, spins and random moves), and the best of those in the main cell. HSE06 then relaxed the best few at the charges that might be stable, with further starts where a carrier might settle on one atom. PBE0, whose gap is wider, relaxed HSE06's lowest states again. Charged cells have Kumagai and Oba's correction (Phys. Rev. B 89, 195205), by our own code, with the static permittivity. Band edges are the perfect crystal's in the same functional, a hybrid's from a coarse mesh plus r²SCAN's change to a fine one, and they aren't shifted to the measured gap. As a check of the size, r²SCAN's lowest structures were relaxed again in the large cell. There is no spin–orbit coupling, dispersion term or vibrational energy. Each run's spin is collinear and fixed. Open shells with no net spin were tried only on dangling bonds in a covalent crystal, or where some moments had turned over by themselves. Holes on separate anions were mostly tried only with parallel spins, so their net spin is undecided.", "known_error": "Against 60 measured levels of pairs, most of them in Si and none a deep one in an oxide, this method's HSE06 missed by 0.09 eV on average and by at most 0.42, so close levels or spins may be in the wrong order, and 14 of the 60 came out metastable or at or beyond a band's edge. Against 18 measured binding energies HSE06 missed by 0.21 eV on average and by at most 0.74, nearly always binding too strongly. Other functionals' values weren't checked against measurements. Levels in wide-gap oxides and nitrides are probably less sure, since they move with the share of exact exchange. The large cell moved about 95% of r²SCAN's levels and bindings by 0.09 eV or less, though it tends to move a layered host's further. Searching 61 defects again, with three times the random moves, found a lower state in HSE06 for 5 of them, by 0.2 to 0.5 eV, and at 7 of 183 stable charges.", "definitions": "The two parts are nearest neighbours of their kinds of site, and an interstitial lies beside its partner or on an atom beside it. A binding energy is the separate parts' energy less the pair's, so it's positive where they attract. At a fixed charge the parts share it in the cheapest way that their counted states allow, which may leave a hole (h⁺) or an electron (e⁻) to the crystal. At a given Fermi level each has its own stable charge, and electrons come and go at that level. A neutral defect is the lowest of its neutral state and its charged ones with their carriers given to the crystal, at the band's edge or self-trapped. Each charge has the lowest sites, shape and spin that were found for it, so a level may join states on unlike sites. Levels are thermodynamic. Stable charges, structures and unlabelled values are HSE06's. A level at or just beyond an edge is of a localised state, and may lie inside the real gap, above all where HSE06's is too narrow. Another functional's values are for the same charges, from its own valence band, and may lie outside its own gap. They're left out where no such state was obtained in it, or its lowest isn't counted. A state isn't counted if a carrier has over 30% of its weight spread on the far half of the atoms, so shallow, hydrogen-like levels are missing, and such a donor or acceptor shows as charged across the gap. Nor is one in which the host breaks down at an extreme charge, by joining its anions with more holes than the parts bring or by further atoms leaving their sites, though most that have a milder charge's shape do count, as do most pairs with v_O at +2. Such states weren't searched in full. A state's energy is its cell's less the perfect cell's, with its electrons exchanged at the valence band's top and no reservoir for its atoms. Its nearest atoms are in Å from its middle. An atom's moment is the spin in its share of the cell, which can be a neighbour's dangling bond's. A small v is a vacancy.", "notes_with_values_in_HSE06_unless_they_name_another_method": ["Some of these results are doubtful; see the notes after them."], "band_gap_eV": {"HSE06": 2.53, "PBE0": 3.21, "r2SCAN": 1.24}, "binding_energies": {"at_fixed_charge": [{"reaction": "N_O(+3) + H_i(+1) → N_O–H_i(+4)", "binding_eV": {"HSE06": -1.03, "PBE0": -1.03}}, {"reaction": "N_O(0) + H_i(+1) → N_O–H_i(+1)", "binding_eV": {"HSE06": 0.39, "PBE0": 0.39, "r2SCAN": 0.59, "r2SCAN_in_the_large_cell": 0.6}}, {"reaction": "N_O(-1) + H_i(+1) → N_O–H_i(0)", "binding_eV": {"HSE06": 1.5, "PBE0": 1.51, "r2SCAN": 1.42, "r2SCAN_in_the_large_cell": 1.42}}], "by_fermi_level_in_HSE06": [{"fermi_level": "the valence band's top", "reaction": "N_O(+3) + H_i(+1) → N_O–H_i(+4)", "binding_eV": {"HSE06": -1.03}}, {"fermi_level": "mid-gap", "reaction": "N_O(0) + H_i(+1) + e⁻ → N_O–H_i(0)", "binding_eV": {"HSE06": 1.38}}, {"fermi_level": "the conduction band's bottom", "reaction": "N_O(-1) + H_i(+1) → N_O–H_i(0)", "binding_eV": {"HSE06": 1.5}}], "between_neutral_defects_in_HSE06": {"binding_eV": {"HSE06": 2.64}, "with_their_carriers_in_the_crystal": ["H_i(+1)"]}}, "stable_charges_in_HSE06": [4, 1, 0], "charge_transition_levels": [{"transition": "(+4/+1)", "above_valence_band_eV": {"HSE06": 0.02, "PBE0": 0.39}, "below_conduction_band_in_HSE06_eV": 2.51}, {"transition": "(+1/0)", "above_valence_band_eV": {"HSE06": 0.28, "PBE0": 0.65, "r2SCAN": -0.18, "r2SCAN_in_the_large_cell": -0.18}, "below_conduction_band_in_HSE06_eV": 2.25}], "levels_of_metastable_charges_between": [{"transition": "(+4/+3)", "above_valence_band_eV": {"HSE06": 0.06}, "below_conduction_band_in_HSE06_eV": 2.47}, {"transition": "(+3/+2)", "above_valence_band_eV": {"HSE06": 0.51}, "below_conduction_band_in_HSE06_eV": 2.02}], "parts_alone": {"N_O": {"stable_charges_in_HSE06": [3, 0, -1], "charge_transition_levels": [{"transition": "(+3/0)", "above_valence_band_eV": {"HSE06": 0.49, "PBE0": 0.86, "r2SCAN": -0.55, "r2SCAN_in_the_large_cell": -0.56}, "below_conduction_band_in_HSE06_eV": 2.04}, {"transition": "(0/-1)", "above_valence_band_eV": {"HSE06": 1.39, "PBE0": 1.76, "r2SCAN": 0.65, "r2SCAN_in_the_large_cell": 0.64}, "below_conduction_band_in_HSE06_eV": 1.14}], "levels_of_metastable_charges_between": [{"transition": "(+3/+2)", "above_valence_band_eV": {"HSE06": 0.79, "PBE0": 1.16}, "below_conduction_band_in_HSE06_eV": 1.74}, {"transition": "(+2/+1)", "above_valence_band_eV": {"HSE06": 0.33, "PBE0": 0.7}, "below_conduction_band_in_HSE06_eV": 2.2}, {"transition": "(+1/0)", "above_valence_band_eV": {"HSE06": 0.35, "PBE0": 0.72, "r2SCAN": -0.1, "r2SCAN_in_the_large_cell": -0.1}, "below_conduction_band_in_HSE06_eV": 2.18}]}, "H_i": {"stable_charges_in_HSE06": [1], "charge_transition_levels": []}}, "states": [{"method": "HSE06", "charge": 6, "stable_for_fermi_levels_eV": null, "net_spin_μB": 0, "structure": "One N lies between the sites, with 2 O at 1.23 to 1.26 Å and 1 Zn at 2.13 Å. One H lies between the sites, with 1 O at 0.97 Å. A 4-fold site of O is empty, 2.07 Å from the N and 2.63 Å from the H. Those two atoms are 4.35 Å apart. Of the host's other atoms, these have drawn together: Zn–O from 3.23 to 2.21 Å. Of the host's other atoms, these have drawn apart: Zn–O from 1.98 to 3.33 Å, Zn–O from 1.97 to 2.74 Å, O–Zn from 1.97 to 2.70 Å, O–Zn from 1.97 to 2.67 Å and Zn–O from 1.97 to 2.81 Å.", "energy_eV": {"HSE06": 169.092}, "of_which_Kumagai_Oba_correction_eV": 5.81}, {"method": "HSE06", "charge": 5, "stable_for_fermi_levels_eV": null, "net_spin_μB": 1, "structure": "One N lies between the sites, with 2 O at 1.32 to 1.36 Å and 1 Zn at 2.00 Å. One H lies between the sites, with 1 O at 0.97 Å. A 4-fold site of O is empty, 1.86 Å from the N and 2.68 Å from the H. Those two atoms are 4.19 Å apart. Of the host's other atoms, these have drawn apart: Zn–O from 1.98 to 3.32 Å, Zn–O from 1.97 to 2.59 Å, O–Zn from 1.97 to 2.58 Å and Zn–O from 1.97 to 2.82 Å. Its largest moments, in μB, are 0.57 on N, 0.21 on O and 0.12 on O.", "energy_eV": {"HSE06": 168.414}, "of_which_Kumagai_Oba_correction_eV": 4.12}, {"method": "HSE06", "charge": 4, "stable_for_fermi_levels_eV": [0.0, 0.02], "net_spin_μB": 0, "structure": "One N lies between the sites, with 1 H at 1.03 Å, 2 O at 1.41 Å and 1 Zn at 1.99 Å. One H lies between the sites, with 1 N at 1.03 Å and 3 O at 1.93 to 2.06 Å. A 4-fold site of O is empty, 1.84 Å from the N and 1.70 Å from the H. Those two atoms are 1.03 Å apart. Of the host's other atoms, these have drawn together: Zn–O from 3.23 to 2.20 Å. Of the host's other atoms, these have drawn apart: Zn–O from 1.98 to 3.34 Å.", "energy_eV": {"HSE06": 167.932}, "of_which_Kumagai_Oba_correction_eV": 2.752, "nearest_atoms": ["N 0.72 0.36 -0.16", "H 0.31 -0.58 -0.24", "O 2.08 0.10 0.11", "O 0.63 0.92 -1.45", "Zn 0.45 1.62 1.36", "O 0.57 -2.55 0.33", "Zn -3.02 1.38 1.16", "Zn -1.07 -2.13 1.19", "Zn 0.60 -2.67 -1.67", "Zn 2.51 0.05 -1.95", "Zn 2.23 -1.80 1.05", "O -1.01 -1.70 -2.24", "Zn -1.07 0.19 -2.36"], "next_state_found": {"method": "HSE06", "higher_by_eV": {"HSE06": 0.13}, "net_spin_μB": 2, "structure": "One O lies between the sites, with 1 N at 1.24 Å and 2 Zn at 2.15 to 2.28 Å. One H lies between the sites, with 1 O at 0.96 Å. One N lies on a 4-fold site of O, with 1 O at 1.24 Å and 2 Zn at 2.16 Å. A 4-fold site of O is empty, 2.03 Å from the O, 4.97 Å from the H and 3.27 Å from the N. Of the host's other atoms, these have drawn together: O–Zn from 3.23 to 2.23 Å. Of the host's other atoms, these have drawn apart: O–Zn from 1.97 to 2.94 Å. Its largest moments, in μB, are 1.15 on N and 0.60 on O."}}, {"method": "HSE06", "charge": 3, "stable_for_fermi_levels_eV": null, "net_spin_μB": 1, "structure": "One O lies between the sites, with 1 N at 1.32 Å, 1 H at 1.91 Å and 2 Zn at 2.04 to 2.22 Å. One H lies between the sites, with 1 N at 1.03 Å, 1 O at 1.91 Å and 1 Zn at 2.26 Å. One N lies 0.53 Å from a 4-fold site of O, with 1 H at 1.03 Å, 1 O at 1.32 Å and 2 Zn at 2.16 Å. A 4-fold site of O is empty, 1.41 Å from the O, 3.23 Å from the H and 2.73 Å from the N. Its largest moments, in μB, are 0.44 on N and 0.40 on O.", "energy_eV": {"HSE06": 167.991}, "of_which_Kumagai_Oba_correction_eV": 1.552}, {"method": "HSE06", "charge": 2, "stable_for_fermi_levels_eV": null, "net_spin_μB": 0, "structure": "One H lies between the sites, with 1 N at 1.02 Å and 2 O at 1.96 to 1.98 Å. One N lies 0.99 Å from a 4-fold site of O, with 1 H at 1.02 Å, 1 O at 1.45 Å and 2 Zn at 1.91 to 1.99 Å. A 4-fold site of O is empty, 2.07 Å from the H and 2.37 Å from the N. Those two atoms are 1.02 Å apart. Of the host's other atoms, these have drawn apart: Zn–O from 1.98 to 2.75 Å.", "energy_eV": {"HSE06": 168.506}, "of_which_Kumagai_Oba_correction_eV": 0.722}, {"method": "HSE06", "charge": 1, "stable_for_fermi_levels_eV": [0.02, 0.28], "net_spin_μB": 1, "structure": "One N lies on a 4-fold site of O, with 1 H at 1.02 Å and 3 Zn at 1.99 to 2.30 Å. One H lies between the sites, with 1 N at 1.02 Å, 2 Zn at 2.09 to 2.17 Å and 1 O at 2.25 Å. Those two atoms are 1.02 Å apart. Its largest moments, in μB, are 0.72 on N.", "energy_eV": {"HSE06": 167.993}, "of_which_Kumagai_Oba_correction_eV": 0.188, "nearest_atoms": ["N 0.28 -0.16 0.40", "H -0.28 0.16 -0.40", "Zn 0.24 -2.07 0.95", "Zn 1.90 0.83 0.97", "Zn 0.34 -0.20 -2.36", "Zn -1.61 0.93 1.14", "O -1.32 0.77 -2.30"], "next_state_found": {"method": "HSE06", "higher_by_eV": {"HSE06": 0.08}, "net_spin_μB": 1, "structure": "One N lies on a 4-fold site of O, with 1 H at 1.03 Å and 4 Zn at 2.04 to 2.51 Å. One H lies between the sites, with 1 N at 1.03 Å, 3 Zn at 2.10 to 2.24 Å and 2 O at 2.21 to 2.51 Å. Those two atoms are 1.03 Å apart. Its largest moments, in μB, are 0.68 on N."}}, {"method": "HSE06", "charge": 0, "stable_for_fermi_levels_eV": [0.28, 2.53], "net_spin_μB": 0, "structure": "One N lies on a 4-fold site of O, with 1 H at 1.02 Å and 4 Zn at 2.02 to 2.03 Å. One H lies between the sites, with 1 N at 1.02 Å, 3 Zn at 2.04 to 2.10 Å and 2 O at 2.32 to 2.35 Å. Those two atoms are 1.02 Å apart.", "energy_eV": {"HSE06": 168.269}, "of_which_Kumagai_Oba_correction_eV": 0, "nearest_atoms": ["N -0.42 0.25 0.15", "H 0.42 -0.25 -0.15", "Zn 1.07 1.38 0.92", "Zn -2.08 1.21 0.79", "Zn -0.66 -1.61 0.92", "Zn -0.63 0.37 -1.86", "O 1.02 -2.46 0.22", "O 2.66 0.36 0.22", "Zn 2.65 -1.52 0.83"], "next_state_found": {"method": "HSE06", "higher_by_eV": {"HSE06": 0.1}, "net_spin_μB": 0, "structure": "One N lies on a 4-fold site of O, with 1 H at 1.02 Å and 4 Zn at 1.98 to 2.05 Å. One H lies between the sites, with 1 N at 1.02 Å, 4 Zn at 1.97 to 2.25 Å and 2 O at 2.28 Å. Those two atoms are 1.02 Å apart."}}], "search": {"charges_tried": [-2, -1, 0, 1, 2, 3, 4, 5, 6], "r2SCAN_relaxations_in_the_small_cell": 596, "r2SCAN_relaxations_in_the_main_cell": 71, "HSE06_relaxations": 35}, "host_crystal": {"lattice": "relaxed in r²SCAN", "primitive_cell_Å": ["3.2351 0.0000 0.0000", "-1.6176 2.8017 0.0000", "0.0000 0.0000 5.2112"], "atoms_Å": ["Zn 0.0000 1.8678 5.2096", "Zn 1.6176 0.9339 2.6040", "O 0.0000 1.8678 1.9767", "O 1.6176 0.9339 4.5823"], "static_permittivity_in_r2SCAN_xx_yy_zz": [8.8, 8.8, 9.7], "supercells": {"small": {"atoms": 72, "nearest_image_Å": 10}, "main": {"atoms": 140, "nearest_image_Å": 12.4, "matrix": [[2, 4, -1], [1, -3, -1], [-4, -3, -1]], "k_point": [0.23, -0.23, 0.25]}, "large": {"atoms": 280, "nearest_image_Å": 16}}}, "notes_on_the_results": {"notes_with_values_in_HSE06_unless_they_name_another_method": ["N_O–H_i(+4) has a charge correction of 2.8 eV, so its energy is less sure.", "N_O–H_i(+4) fits a point charge poorly, so its correction may be off by 0.2 eV, by a rough estimate.", "N_O(+3) has more of the host's atoms off their sites than at -1, so its further carriers may be held by the rearranged host as much as by the defect."]}, "run_times": ["search of many r²SCAN relaxations, four at a time, in the small cell, 12 runs (72 to 73 atoms): 750 to 2,182 s each on 16 vCPUs (AMD EPYC).", "r²SCAN relaxation, in the main cell, 72 runs: 40 to 376 s each on 8 vCPUs (AMD EPYC, Intel Xeon).", "HSE06 band edges, in the primitive cell (4 atoms): 8 s on 32 vCPUs (AMD EPYC).", "r²SCAN band edges, in the primitive cell, 2 runs (4 atoms): 5 to 10 s each on 32 vCPUs (AMD EPYC).", "HSE06 relaxation, in the main cell, 36 runs: 5 to 38 s each on one H100.", "r²SCAN relaxation, in the large cell: 57 s on 32 vCPUs (AMD EPYC).", "r²SCAN relaxation, in the large cell, 3 runs: 5 to 11 s each on one H100.", "PBE0 relaxation, in the main cell, 4 runs: 5 to 9 s each on one H100.", "PBE0 band edges, in the primitive cell (4 atoms): 7 s on 32 vCPUs (AMD EPYC)."]}